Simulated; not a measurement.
{"title": "Electromigration barriers: the Al vacancy on OsAl(111)", "crystal": {"formula": "OsAl", "structure": "CsCl type", "space group": "Pm-3m (221)", "r²SCAN conventional cell's edges in Å, and its angles": [2.998, 2.998, 2.998, 90.0, 90.0, 90.0]}, "face": "An ideal cut, bare and relaxed, with no search for a reconstruction or segregation. It has Al outermost. Of this plane's 2 ideal cuts it's the lowest in r²SCAN, at the exact composition. Those cuts are all between whole layers. A face with only part of its top layer wasn't among them, and can be lower.", "method": "Plane-wave PAW DFT, in a periodic slab of 176 atoms, 8.6 Å thick, with its lowest layers held, about 15 Å of vacuum and a dipole correction, at the perfect crystal's lattice at 0 K, with no spin–orbit coupling or zero-point energy. The learned potential PET-MAD proposed the starting structures, and gives none of the values. Structures and vibrations are r²SCAN's, without spin, with 0.25 eV of Gaussian smearing and k-points about 0.21 Å⁻¹ apart. Energies are single points on an interpolated mesh that is twice as fine, extrapolated from 0.15 eV of smearing to none, each with a search for lower electronic and magnetic states at 0.37 Å⁻¹. PBEsol and RPBE take those structures, scaled to their own volumes of the crystal. The smooth cutoff's middle is 540 eV in r²SCAN and 360 eV in the others. In our usual cell, of 99 sites, the defect came too near its own image, so the whole search was repeated in this wider one. The runs below include every cell's, and our tests of size began from the usual cells. The chemical potentials come from a bulk cell of 108 sites.", "lab_check": "This method missed its lab check. The main method differed from 11 measured barriers of a metal's own adatom, on faces of Al, Cu, Ir, Rh and W, by 22% on average (9 too high), and gave no value for 1 more. Our limit for passing is 20%. Vacancies, formation energies and compounds' faces are unchecked.", "our_tests": "In r²SCAN, on pure metals, larger slabs moved 47 defects' easiest barriers on average by 5% of their mean size (0.29 eV at most, and 8 by over 10%), their formation energies by 10% (0.22 eV, and 22), and 39 activation energies by 4% (0.28 eV, and 7). Denser k-points moved barriers and activation energies by under 1% on average, and δD's prefactor by up to twofold. Compounds' faces weren't tested so. A search can miss a lower form or route. ", "about": "As this defect travels it carries 1 Al atom the other way. A migration barrier is the highest saddle of the lowest route found on which the defect advances without end, over the lowest form that has the same atoms, which needn't lie on that route. How much it carries depends on its number too, so the activation energy adds its formation energy, with atoms taken from or given to the bulk. That is an effective energy at 300 °C, with the chemical potentials that the bulk's single defects set at the exact composition. δD is its number per area in equilibrium, with its vibrations' entropy, times its diffusion coefficient and an atom's volume, on a terrace with no steps or thermal expansion. Neither δD nor the activation energy is given where it forms for under 0.15 eV in this slab, since a face with so cheap a defect wouldn't stay as it was cut. Rates are from classical harmonic transition-state theory, with the forms in equilibrium with each other, and are poor for barriers under about 0.15 eV. All methods use r²SCAN's vibrations of all the free atoms, in which any mode under 0.7 THz counts as that, but for a saddle's unstable one. Diffusion is that of a walk on the listed hops. A hop with no prefactor of its own takes that of r²SCAN's limiting one, and a form with no vibrations of its own takes the entropy of r²SCAN's lowest. The walk's count of parallel paths can be threefold off. The temperatures stand for a working chip, an accelerated test and the hottest step in making its wiring, at zero pressure. The current's force isn't calculated here. Lengths are in Å, volumes in Å³, charges in e and moments in μB. Bader charges are rough, and are left out where the program found their basins unstable. In r²SCAN the Al vacancy on (111) rests at 0 K as Os vacancy and Os on Al's site, which is 0.98 eV lower, and its barrier counts from there.", "search": {"about": "The potential tried hops of near atoms of either element into an empty site, and of two in a chain where one alone fell back. The defect had to stay within about 5 Å across, with at most three further misplaced atoms or empty sites, and no deeper than 1.6 Å. That width left out its displaced neighbours. A second search, from another seed, went on from the first. It sought no saddle over 7 eV. r²SCAN screened the likely hops by single points, and refined the lowest routes by climbing-image elastic bands.", "on the potential": {"forms": 7, "elastic bands": 23}, "in r²SCAN": {"single points": 14, "relaxations": 3, "elastic bands": 2}}, "effective formation energy of its lowest form, eV": {"r²SCAN": -0.13, "PBEsol": 0.28, "RPBE": -0.01, "spread": "0.41 eV, or 295% of their mean size"}, "supercell": [[-8.4787, 14.6855, 0.0], [-16.9573, 0.0, 0.0], [0.0, 0.0, 24.0]], "top layers of the clean face, in r²SCAN": {"Al": {"mean Bader charge": 1.62}, "Os": {"mean Bader charge": -2.77}}, "forms, with energies over each method's lowest": [{"form": 1, "energy, eV": {"r²SCAN": 0.0, "PBEsol": 0.0, "RPBE": 0.0}, "in r²SCAN": {"parts": [{"part": "Os vacancy", "site's depth under the top": 0.8, "neighbours": {"Al": "1 at 2.48, 1 at 2.51, 2 at 2.58, 2 at 3.18, 1 at 3.34", "Os": "3 at 2.97"}, "neighbours in the perfect cell": {"Al": "7 at 2.58", "Os": "3 at 3.00"}, "neighbours' mean Bader charges": {"Al": 1.86, "Os": -2.44}}, {"part": "Os on Al's site", "site's depth under the top": 0.0, "neighbours": {"Os": "2 at 2.44, 2 at 2.45", "Al": "2 at 2.93, 1 at 2.99"}, "Bader charge": -0.22}], "the parts' distances from each other, from an antisite's lattice site": [4.96], "other atoms far off any site, with that distance": [["Al", 0.77], ["Al", 0.61], ["Al", 0.61]], "structure": {"elements, in order": "Al48Os32Al47Os48", "positions": [[-14.8377, 13.4617, 6.5], [-16.9573, 12.2379, 8.2307], [-19.077, 11.0141, 9.9614], [-12.718, 9.7903, 6.5], [-14.8377, 8.5665, 8.2307], [-16.9573, 7.3427, 9.9614], [-10.5983, 13.4617, 6.5], [-12.718, 12.2379, 8.2307], [-14.8377, 11.0141, 9.9614], [-10.5983, 6.119, 6.5], [-12.718, 4.8952, 8.2307], [-14.8377, 3.6714, 9.9614], [-8.4787, 9.7903, 6.5], [-10.5983, 8.5665, 8.2307], [-12.718, 7.3427, 9.9614], [-23.3164, 13.4617, 6.5], [-8.4787, 12.2379, 8.2307], [-10.5983, 11.0141, 9.9614], [-8.4787, 2.4476, 6.5], [-10.5983, 1.2238, 8.2307], [-12.718, 0.0, 9.9614], [-6.359, 6.119, 6.5], [-8.4787, 4.8952, 8.2307], [-10.5983, 3.6714, 9.9614], [-21.1967, 9.7903, 6.5], [-6.359, 8.5665, 8.2307], [-8.4787, 7.3427, 9.9614], [-19.077, 13.4617, 6.5], [-21.1967, 12.2379, 8.2307], [-6.359, 11.0141, 9.9614], [-4.2393, 2.4476, 6.5], [-6.359, 1.2238, 8.2307], [-8.4787, 0.0, 9.9614], [-19.077, 6.119, 6.5], [-4.2393, 4.8952, 8.2307], [-6.359, 3.6714, 9.9614], [-16.9573, 9.7903, 6.5], [-19.077, 8.5665, 8.2307], [-4.2393, 7.3427, 9.9614], [-16.9573, 2.4476, 6.5], [-2.1197, 1.2238, 8.2307], [-4.2393, 0.0, 9.9614], [-14.8377, 6.119, 6.5], [-16.9573, 4.8952, 8.2307], [-2.1197, 3.6714, 9.9614], [-12.718, 2.4476, 6.5], [-14.8377, 1.2238, 8.2307], [0.0, 0.0, 9.9614], [-19.077, 11.0141, 7.3654], [-14.8377, 13.4617, 9.0961], [-16.9573, 7.3427, 7.3654], [-12.718, 9.7903, 9.0961], [-14.8377, 11.0141, 7.3654], [-10.5983, 13.4617, 9.0961], [-14.8377, 3.6714, 7.3654], [-10.5983, 6.119, 9.0961], [-12.718, 7.3427, 7.3654], [-8.4787, 9.7903, 9.0961], [-10.5983, 11.0141, 7.3654], [-23.3164, 13.4617, 9.0961], [-12.718, 0.0, 7.3654], [-8.4787, 2.4476, 9.0961], [-10.5983, 3.6714, 7.3654], [-6.359, 6.119, 9.0961], [-8.4787, 7.3427, 7.3654], [-21.1967, 9.7903, 9.0961], [-6.359, 11.0141, 7.3654], [-19.077, 13.4617, 9.0961], [-8.4787, 0.0, 7.3654], [-4.2393, 2.4476, 9.0961], [-6.359, 3.6714, 7.3654], [-19.077, 6.119, 9.0961], [-4.2393, 7.3427, 7.3654], [-16.9573, 9.7903, 9.0961], [-4.2393, 0.0, 7.3654], [-16.9573, 2.4476, 9.0961], [-2.1197, 3.6714, 7.3654], [-14.8377, 6.119, 9.0961], [0.0, 0.0, 7.3654], [-12.718, 2.4476, 9.0961], [-14.8355, 13.4512, 11.6925], [-16.8839, 12.2694, 13.4741], [-12.7163, 9.7948, 11.6805], [-14.8133, 8.5526, 13.4772], [-16.9038, 7.3722, 15.0542], [-10.5936, 13.4585, 11.6419], [-12.7403, 12.2333, 13.396], [-14.8363, 10.9532, 15.0542], [-10.6022, 6.1213, 11.688], [-12.7028, 4.9215, 13.4022], [-14.8432, 3.5831, 15.067], [-8.4807, 9.7928, 11.6472], [-10.6133, 8.5404, 13.4023], [-12.7608, 7.3676, 15.0493], [-23.3293, 13.4692, 11.7475], [-8.4684, 12.2368, 13.4043], [-10.5245, 11.0629, 15.067], [-8.4805, 2.4442, 11.6706], [-10.5307, 1.2628, 13.3775], [-12.2079, 0.3101, 15.1806], [-6.357, 6.1223, 11.6705], [-8.4801, 4.896, 13.4254], [-10.5717, 3.5729, 15.0732], [-21.2124, 9.7928, 11.6601], [-6.3587, 8.4885, 13.3775], [-8.38, 7.369, 15.0732], [-19.0872, 13.4743, 11.66], [-21.2884, 12.2907, 13.4561], [-6.3722, 10.4175, 15.1805], [-4.2371, 2.4463, 11.663], [-6.3608, 1.2084, 13.4001], [-8.5673, 0.0212, 15.0556], [-19.0667, 6.1222, 11.6925], [-4.2268, 4.9042, 13.4003], [-6.3773, 3.6821, 15.0747], [-16.9466, 9.7842, 11.6667], [-19.0673, 8.4872, 13.4739], [-4.3016, 7.4086, 15.0556], [-16.9521, 2.4451, 11.6419], [-2.2027, 1.2716, 13.3584], [-4.1189, 0.0845, 15.085], [-14.8405, 6.1154, 11.6805], [-16.9643, 4.9168, 13.396], [-2.1331, 3.5248, 15.085], [-12.7212, 2.4481, 11.6472], [-14.8317, 1.2157, 13.4044], [-0.635, 0.3666, 15.2845], [-16.9721, 12.2284, 10.8497], [-19.077, 11.0142, 12.5389], [-14.8037, 13.4821, 14.3123], [-14.8314, 8.563, 10.8339], [-16.9436, 7.3618, 12.528], [-12.6704, 9.8164, 14.2705], [-12.7209, 12.2372, 10.8097], [-14.8474, 10.993, 12.5281], [-10.611, 13.455, 14.2124], [-12.7148, 4.9013, 10.8104], [-14.837, 3.6712, 12.507], [-10.586, 6.112, 14.2897], [-10.602, 8.5607, 10.8104], [-12.726, 7.3475, 12.5138], [-8.5099, 9.7733, 14.2216], [-8.4638, 12.2476, 10.8225], [-10.5977, 11.0138, 12.5071], [-21.1091, 9.8463, 14.294], [-10.5918, 1.228, 10.7992], [-12.6937, 0.0183, 12.6204], [-8.4351, 2.4525, 14.2521], [-8.4806, 4.8963, 10.8234], [-10.599, 3.6857, 12.5207], [-6.3414, 6.0788, 14.2519], [-6.3594, 8.5588, 10.7992], [-8.4912, 7.3362, 12.5207], [-19.0564, 11.0023, 14.9778], [-21.1979, 12.2386, 10.8579], [-6.3626, 10.9838, 12.6203], [-19.082, 13.358, 14.2939], [-6.3583, 1.2194, 10.8167], [-8.4786, -0.0155, 12.5244], [-4.2905, 2.4769, 14.241], [-4.2352, 4.8967, 10.8168], [-6.3588, 3.6713, 12.4946], [-19.0774, 6.0793, 14.3123], [-19.0761, 8.5841, 10.8496], [-4.2258, 7.3503, 12.5244], [-17.025, 9.8295, 14.3097], [-2.1243, 1.2264, 10.7926], [-4.2505, -0.0105, 12.5206], [-16.9581, 2.4621, 14.2123], [-16.9581, 4.8981, 10.8096], [-2.1161, 3.6862, 12.5206], [-14.8363, 6.0649, 14.2704], [-14.8386, 1.2061, 10.8225], [-0.035, 0.0202, 12.6461], [-12.7189, 2.4835, 14.2216]]}}}, {"form": 2, "energy, eV": {"r²SCAN": 0.98, "PBEsol": 0.76, "RPBE": 0.79}, "in r²SCAN": {"parts": [{"part": "Al vacancy", "site's depth under the top": 0.0}]}}, {"form": 3, "energy, eV": {"r²SCAN": 1.98, "PBEsol": 1.87, "RPBE": 1.77}, "in r²SCAN": {"parts": [{"part": "Al vacancy", "site's depth under the top": 0.0}, {"part": "Al vacancy", "site's depth under the top": 0.0}, {"part": "Al adatom", "height over the top": 0.56, "straight beneath": "Al, 2.5 down", "neighbours": {"Al": "1 at 2.49, 1 at 2.66", "Os": "1 at 2.64, 2 at 2.68"}}], "the parts' distances from each other": [4.24, 2.5, 2.49]}}], "hops, with energies likewise": [{"hop": 1, "from form": 2, "to form": 3, "moves": ["Al goes 2.48 Å, from Al's site to off the sites"], "saddle, eV": {"r²SCAN": 2.0, "PBEsol": 1.88, "RPBE": 1.79}, "r²SCAN Vineyard prefactor from form 1, THz": 18.0}], "directions": {"in any direction": {"the hops in one period of r²SCAN's route, each in some orientation and sense": [1, 1], "limiting hop": {"r²SCAN": 1, "PBEsol": 1, "RPBE": 1}, "migration barrier, eV": {"r²SCAN": 2.0, "PBEsol": 1.88, "RPBE": 1.79, "spread": "0.22 eV, or 12% of their mean size"}, "form 1 isn't on this route, whose barrier from its own lowest form is, in eV": {"r²SCAN": 1.02, "PBEsol": 1.12, "RPBE": 0.99}, "activation energy, with its formation, eV": {"PBEsol": 2.15}, "rates": {"r²SCAN unstable mode, i THz": 2.6, "r²SCAN Vineyard prefactor from form 1, in the fixed cell, THz": 18.0, "log10 of the passages over one such saddle each way, per second, over the number of defects in the lowest form": {"100 °C": {"r²SCAN": -13.8, "PBEsol": -12.1, "RPBE": -10.9, "spread": 2.9}, "300 °C": {"r²SCAN": -4.4, "PBEsol": -3.3, "RPBE": -2.5, "spread": 1.9}, "400 °C": {"r²SCAN": -1.8, "PBEsol": -0.8, "RPBE": -0.1, "spread": 1.7}}}, "log10 of the defect's own diffusion coefficient at 300 °C, in cm²/s": {"r²SCAN": -19.7, "PBEsol": -18.6, "RPBE": -17.8}, "log10 of δD, in cm³/s": {"100 °C": {"PBEsol": -41.0, "spread": 0.0}, "300 °C": {"PBEsol": -30.9, "spread": 0.0}, "400 °C": {"PBEsol": -28.1, "spread": 0.0}}, "limiting saddle, in r²SCAN": {"moving atoms": [{"element": "Al", "off the straight line": 0.1, "neighbours": {"Al": "1 at 2.49, 1 at 2.76", "Os": "1 at 2.56, 1 at 2.58, 1 at 3.02"}, "Bader charge": 1.21}], "structure": {"elements, in order": "Al48Os32Al47Os48", "positions": [[-14.8377, 13.4617, 6.5], [-16.9573, 12.2379, 8.2307], [-19.077, 11.0141, 9.9614], [-12.718, 9.7903, 6.5], [-14.8377, 8.5665, 8.2307], [-16.9573, 7.3427, 9.9614], [-10.5983, 13.4617, 6.5], [-12.718, 12.2379, 8.2307], [-14.8377, 11.0141, 9.9614], [-10.5983, 6.119, 6.5], [-12.718, 4.8952, 8.2307], [-14.8377, 3.6714, 9.9614], [-8.4787, 9.7903, 6.5], [-10.5983, 8.5665, 8.2307], [-12.718, 7.3427, 9.9614], [-23.3164, 13.4617, 6.5], [-8.4787, 12.2379, 8.2307], [-10.5983, 11.0141, 9.9614], [-8.4787, 2.4476, 6.5], [-10.5983, 1.2238, 8.2307], [-12.718, 0.0, 9.9614], [-6.359, 6.119, 6.5], [-8.4787, 4.8952, 8.2307], [-10.5983, 3.6714, 9.9614], [-21.1967, 9.7903, 6.5], [-6.359, 8.5665, 8.2307], [-8.4787, 7.3427, 9.9614], [-19.077, 13.4617, 6.5], [-21.1967, 12.2379, 8.2307], [-6.359, 11.0141, 9.9614], [-4.2393, 2.4476, 6.5], [-6.359, 1.2238, 8.2307], [-8.4787, 0.0, 9.9614], [-19.077, 6.119, 6.5], [-4.2393, 4.8952, 8.2307], [-6.359, 3.6714, 9.9614], [-16.9573, 9.7903, 6.5], [-19.077, 8.5665, 8.2307], [-4.2393, 7.3427, 9.9614], [-16.9573, 2.4476, 6.5], [-2.1197, 1.2238, 8.2307], [-4.2393, 0.0, 9.9614], [-14.8377, 6.119, 6.5], [-16.9573, 4.8952, 8.2307], [-2.1197, 3.6714, 9.9614], [-12.718, 2.4476, 6.5], [-14.8377, 1.2238, 8.2307], [0.0, 0.0, 9.9614], [-19.077, 11.0141, 7.3654], [-14.8377, 13.4617, 9.0961], [-16.9573, 7.3427, 7.3654], [-12.718, 9.7903, 9.0961], [-14.8377, 11.0141, 7.3654], [-10.5983, 13.4617, 9.0961], [-14.8377, 3.6714, 7.3654], [-10.5983, 6.119, 9.0961], [-12.718, 7.3427, 7.3654], [-8.4787, 9.7903, 9.0961], [-10.5983, 11.0141, 7.3654], [-23.3164, 13.4617, 9.0961], [-12.718, 0.0, 7.3654], [-8.4787, 2.4476, 9.0961], [-10.5983, 3.6714, 7.3654], [-6.359, 6.119, 9.0961], [-8.4787, 7.3427, 7.3654], [-21.1967, 9.7903, 9.0961], [-6.359, 11.0141, 7.3654], [-19.077, 13.4617, 9.0961], [-8.4787, 0.0, 7.3654], [-4.2393, 2.4476, 9.0961], [-6.359, 3.6714, 7.3654], [-19.077, 6.119, 9.0961], [-4.2393, 7.3427, 7.3654], [-16.9573, 9.7903, 9.0961], [-4.2393, 0.0, 7.3654], [-16.9573, 2.4476, 9.0961], [-2.1197, 3.6714, 7.3654], [-14.8377, 6.119, 9.0961], [0.0, 0.0, 7.3654], [-12.718, 2.4476, 9.0961], [-14.8402, 13.4704, 11.6923], [-16.9057, 12.2559, 13.4275], [-12.7156, 9.7854, 11.6907], [-14.8526, 8.622, 13.4329], [-18.7613, 8.3536, 15.6229], [-10.5948, 13.4631, 11.6789], [-12.7232, 12.2351, 13.4243], [-15.006, 10.9326, 15.0233], [-10.5941, 6.1243, 11.6852], [-12.7234, 4.9065, 13.4325], [-14.8312, 3.7164, 15.041], [-8.485, 9.796, 11.6692], [-10.616, 8.5803, 13.4468], [-12.7436, 7.3407, 15.0435], [-23.3109, 13.462, 11.6862], [-8.4716, 12.2443, 13.4219], [-10.5947, 10.988, 15.0446], [-8.4781, 2.4564, 11.6796], [-10.5978, 1.2245, 13.4306], [-12.6916, -0.0081, 15.0402], [-6.3756, 6.1092, 11.6611], [-8.4936, 4.8919, 13.4107], [-10.6077, 3.6747, 15.0536], [-21.1749, 9.7977, 11.6734], [-6.3044, 8.5908, 13.4766], [-8.4519, 7.371, 15.0614], [-19.0742, 13.45, 11.6427], [-21.2223, 12.2232, 13.415], [-6.2607, 10.9369, 15.0396], [-4.2402, 2.4398, 11.6682], [-6.3561, 1.2057, 13.4422], [-8.4863, -0.0079, 15.0431], [-19.062, 6.1208, 11.6781], [-4.2093, 4.9165, 13.4571], [-6.3386, 3.6765, 15.0578], [-16.9568, 9.7813, 11.6132], [-19.154, 8.5015, 13.1653], [-4.3073, 7.3297, 15.0897], [-16.9519, 2.4493, 11.6818], [-2.1073, 1.2186, 13.4355], [-4.233, 0.0219, 15.051], [-14.8521, 6.1274, 11.6401], [-16.9954, 4.8819, 13.41], [-2.1224, 3.7241, 15.0555], [-12.7205, 2.447, 11.6758], [-14.8358, 1.2154, 13.4295], [-0.0005, 0.0025, 15.0552], [-16.9531, 12.2398, 10.8235], [-19.0286, 11.0381, 12.7146], [-14.8314, 13.4373, 14.2922], [-14.8315, 8.5687, 10.8226], [-16.9281, 7.3625, 12.7009], [-12.7562, 9.8045, 14.2855], [-12.7214, 12.2371, 10.831], [-14.8412, 11.0153, 12.4999], [-10.5989, 13.4517, 14.2669], [-12.713, 4.8956, 10.8257], [-14.8322, 3.6816, 12.5065], [-10.5958, 6.1308, 14.2652], [-10.6023, 8.5646, 10.8365], [-12.7272, 7.3357, 12.5097], [-8.4606, 9.8045, 14.2454], [-8.475, 12.2411, 10.8275], [-10.6027, 11.0196, 12.5131], [-23.3038, 13.4434, 14.2783], [-10.5975, 1.2287, 10.8242], [-12.705, 0.0, 12.5065], [-8.4728, 2.4492, 14.2604], [-8.4845, 4.8953, 10.8198], [-10.6061, 3.6721, 12.5126], [-6.3785, 6.1072, 14.2361], [-6.3566, 8.5705, 10.8409], [-8.473, 7.3619, 12.5192], [-21.0668, 9.7571, 14.2584], [-21.1948, 12.2351, 10.8246], [-6.3581, 11.0034, 12.5101], [-19.0766, 13.4703, 14.1775], [-6.3638, 1.2231, 10.8349], [-8.4905, 0.0118, 12.5069], [-4.2241, 2.4536, 14.2448], [-4.2374, 4.893, 10.8336], [-6.3481, 3.6669, 12.5155], [-19.0821, 6.1857, 14.3021], [-19.0733, 8.5638, 10.7464], [-4.2813, 7.3181, 12.5155], [-17.1529, 9.7476, 14.1654], [-2.1152, 1.2218, 10.829], [-4.2339, -0.0049, 12.5162], [-16.9505, 2.4604, 14.2684], [-16.9586, 4.8936, 10.8197], [-2.1272, 3.6651, 12.5113], [-14.8442, 6.126, 14.1702], [-14.8344, 1.2255, 10.8343], [0.0046, 0.0008, 12.5211], [-12.7267, 2.4488, 14.2554]]}}}}, "in a cell of 99 sites, which isn't used": {"effective formation energy, eV": {"r²SCAN": -0.09, "PBEsol": 0.3, "RPBE": 0.04}, "migration barrier, eV": {"in any direction": {"r²SCAN": 1.92, "PBEsol": 1.84, "RPBE": 1.72}}}, "in a cell of 132 sites, which isn't used": {"effective formation energy, eV": {"PBEsol": 0.2, "RPBE": -0.1}, "migration barrier, eV": {"in any direction": {"r²SCAN": 2.13, "PBEsol": 1.99, "RPBE": 1.9}}}, "for reference, copper's vacancy on (111), calculated alike": {"migration barrier, eV": {"r²SCAN": 0.74, "PBEsol": 0.75, "RPBE": 0.63}, "activation energy, with its formation, eV": {"r²SCAN": 1.61, "PBEsol": 1.68, "RPBE": 1.35}}, "doubts": ["In r²SCAN the Al vacancy on (111) forms for under 0.15 eV, so in equilibrium this face wouldn't stay as it was cut.", "In r²SCAN the Os vacancy on (111) forms for under 0.15 eV, so in equilibrium this face wouldn't stay as it was cut.", "Some of these results are doubtful; see the notes after them."], "notes_on_the_results": {"doubts": ["In r²SCAN the Al adatom on (111) forms for under 0.15 eV, so in equilibrium this face wouldn't stay as it was cut.", "In r²SCAN the Os adatom on (111) forms for under 0.15 eV, so in equilibrium this face wouldn't stay as it was cut.", "Among the single defects, which set the chemical potentials: The search found other magnetic states, lower by up to 0.22 eV in r²SCAN and 0.08 eV in RPBE. Their energies are used, but their structures weren't relaxed again. r²SCAN tends to overstate metals' magnetism."]}, "run_times": ["r²SCAN relaxation of the crystal, and its stresses in each functional, in the DFT code (2 atoms): 35 s on 16 vCPUs (AMD EPYC).", "r²SCAN relaxation of the clean face in the DFT code (11 atoms): 6 s on 16 vCPUs (AMD EPYC).", "r²SCAN relaxation, 8 runs (99 to 176 atoms): 11 to 21 s each on one H100.", "r²SCAN single point, with a search for lower electronic states, in the DFT code, 4 runs (98 to 99 atoms): 580 to 2,303 s each on 16 vCPUs (AMD EPYC, Intel Xeon).", "PBEsol single point, with a search for lower electronic states, in the DFT code, 4 runs (98 to 99 atoms): 146 to 262 s each on 16 vCPUs (AMD EPYC, Intel Xeon).", "RPBE single point, with a search for lower electronic states, in the DFT code, 4 runs (98 to 99 atoms): 276 to 536 s each on 16 vCPUs (Intel Xeon).", "r²SCAN vibrations in the DFT code (99 atoms): 677 s on 16 vCPUs (Intel Xeon).", "search for forms and paths on a learned potential, 4 runs (98 to 175 atoms): 538 to 854 s each on 16 vCPUs (AMD EPYC, Intel Xeon).", "r²SCAN single points on proposed structures in the DFT code, 9 runs (98 to 175 atoms): 11 to 34 s each on one H100.", "r²SCAN relaxation, 3 runs (98 to 132 atoms): 52 to 80 s each on 16 vCPUs (AMD EPYC).", "r²SCAN climbing-image elastic band in the DFT code (98 atoms): 648 s on 16 vCPUs (AMD EPYC).", "r²SCAN vibrations, for some of the atoms, in the DFT code, 21 runs (98 to 175 atoms): 115 to 353 s each on one H100.", "r²SCAN vibrations, for some of the atoms, in the DFT code, 4 runs (98 atoms): 2,931 to 7,649 s each on 16 vCPUs (AMD EPYC, Intel Xeon).", "r²SCAN single point, with a search for lower electronic states, in the DFT code, 10 runs (131 to 176 atoms): 53 to 159 s each on one H100.", "PBEsol single point, with a search for lower electronic states, in the DFT code, 10 runs (131 to 176 atoms): 16 to 27 s each on one H100.", "RPBE single point, with a search for lower electronic states, in the DFT code, 10 runs (131 to 176 atoms): 17 to 31 s each on one H100.", "r²SCAN vibrations in the DFT code, 2 runs (132 to 176 atoms): 37 to 55 s each on one H100.", "r²SCAN climbing-image elastic band in the DFT code, 4 runs (131 to 175 atoms): 46 to 101 s each on one H100."]}